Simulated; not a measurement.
{"formula": "Sc6AgTe2", "space_group": "P-62m", "property": "magnetic moments under pressure", "method": {"name": "r²SCAN, from cells of slightly less and more volume with the shape and atoms relaxed, at 0 K", "program": "dft", "known_error": "In our tests of r²SCAN on three strongly magnetic metals, the net moment's fall with pressure was within 12% of the measured one in two of them, but three times too small in YFe₂, and in 29 crystals whose d ln m/d ln V was 1 or more, another meta-GGA found no magnetic order in half, and typically differed by a factor of two in the rest."}, "notes": ["The values leave out spin–orbit coupling."], "caution": "Some of these results are doubtful; see the notes after them.", "structure": {"cell": {"a": 7.854, "c": 3.817}, "sites": [["Sc", "3f", 0.3972, 0, 0], ["Sc", "3g", 0.7454, 0, 0.5], ["Ag", "1a", 0, 0, 0], ["Te", "2d", "1/3", "2/3", 0.5]], "relaxed_in": "r²SCAN", "starting_structure": "a calculated one from the Open Quantum Materials Database"}, "values": {"log_moment_slope_with_log_volume": null, "hydrostatic_bulk_modulus_GPa": 74.4}, "ground_state": {"method": "r²SCAN", "program": "dft", "energy_above_hull_meV_per_atom": 20, "magnetic_order": "ferromagnetic", "kind_of_order_is_decided_in_this_method": false}, "notes_on_the_results": {"notes": ["With 2% less and more volume (steps of 0.02 in ln V), and the shape and atoms relaxed, in the same magnetic order, the pressure changes by +1.55 and −1.43 GPa, which is a bulk modulus of 74.4 GPa. Each 1% of volume changes a by 0.28% and c by 0.43%.", "The integral of the spin density's size, which is 0.06 μB per atom, changes by −26.08% when squeezed and by +13.79% when stretched. Those make no single slope, as where the spin state changes. The squeezed side alone gives a d ln m/d ln V of 13.04 and the stretched side 6.89, and neither counts as a result.", "The remaining notes are on the crystal's structure and ground state.", "Another structure of this formula, a measured one (COD 4331402) in space group Pnma, lies 14 meV per atom below the crystal.", "The magnetic order is undecided, since the lowest states are too close to rank with confidence. DFT often gives a metal weak moments that the real one lacks, so this one's may not be real."]}, "run_times": {"this_property": ["r²SCAN relaxation in a fixed cell, 5 runs (9 atoms, 637 k-points, spin-polarised): from 53 s (3 steps) to 67 s (2 steps) on 16 vCPUs (Intel Xeon), summing to 4.9 min."]}}